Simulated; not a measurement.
{"formula": "Nb5Ga2Sn", "space_group": "Fmmm", "property": "Mössbauer parameters", "of": {"nucleus": "119Sn"}, "method": {"name": "r²SCAN", "program": "dft", "known_error": "In our tests its isomer shifts missed 27 measured ones by 0.12 mm/s on average, and its splittings were typically a quarter off, and too large for tin(II)."}, "notes": ["The parameters are for atoms at rest. Velocities are for the γ ray of 23.87 keV. The splitting has the sign of eQVzz, for the excited level's tabulated quadrupole moment Q of −132 mb (Stone, IAEA, INDC(NDS)-0833, 2021).", "The isomer shift is against CaSnO₃ or SnO₂, from the density at the nucleus by a straight line that is fitted to the measured shifts of 27 sites. How well it ranks similar crystals hasn't been tested.", "Spin–orbit coupling is left out, which can move the gradients at and beside Sn. In our tests it moved some heavy elements' by next to nothing, and Bi's in Bi₂Se₃ by over half."], "values": {"sites": {"Sn": {"isomer_shift_mm_per_s": 1.56, "quadrupole_splitting_mm_per_s": -0.68, "Vzz_1e21_V_per_m2": 8.24, "asymmetry": 0.01, "Vzz_axis": "along a"}}}, "structure": {"cell": {"a": 5.11, "b": 14.772, "c": 14.915}, "sites": [["Nb", "8g", 0.2435, 0, 0], ["Nb", "16m", 0, 0.1066, 0.1711], ["Nb", "16m", 0, 0.1823, 0.3986], ["Ga", "8f", 0.25, 0.25, 0.25], ["Ga", "8h", 0, 0.1651, 0], ["Sn", "8i", 0, 0, 0.3304]], "relaxed_in": "r²SCAN", "starting_structure": "a calculated one, made by putting other elements into a structure from the Materials Project or the Crystallography Open Database and relaxing it with the learned potential PET-OMat"}, "ground_state": {"method": "r²SCAN", "program": "dft", "energy_above_hull_meV_per_atom": 8, "magnetic_order": "none"}, "notes_on_the_results": {"notes": ["By Löwdin's projections, Sn's valence shell holds 1.21 s and 2.96 p electrons, of which the p orbital along the axis of Vzz holds 0.95 electrons, and the two across it 1.00 each on average. These counts move charge from anions to cations, so they compare only between sites with like neighbours, and to about 0.03 electron. In our tests an imbalance of under 0.2 electron followed the gradient poorly. In a few test crystals an s electron was worth about +3.6 mm/s of shift, and a p electron −0.4."]}, "run_times": {"this_property": ["r²SCAN single point with electric field gradients, 2 runs (16 atoms): 14 s (320 k-points) and 24 s (648 k-points) on 16 vCPUs (AMD EPYC).", "r²SCAN single point (16 atoms, 320 k-points): 21 s on 16 vCPUs (AMD EPYC).", "Together these used 16 vCPU-minutes."]}}